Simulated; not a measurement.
{"formula": "K2SnCl4·H2O", "space_group": "Pnma", "property": "surface energy and band edges", "of": {"face": "(0 0 1)", "termination": "half a plane of Cl, with H (out of HO) at 0.26 Å, Sn at 0.69 Å, O (out of HO) at 1.23 Å, H at 1.42 Å, half a plane of Cl at 1.57 Å, 2 K at 1.93 Å, 2 Cl at 2.47 Å, 2 Cl at 3.20 Å, 2 K at 3.74 Å, 2 Cl at 4.13 Å, H at 4.25 Å, HO at 4.43 Å, Sn at 4.85 Å, Sn at 4.98 Å, HO at 5.40 Å, H at 5.58 Å, 2 Cl at 5.70 Å and 2 K at 6.08 Å beneath it as cut"}, "method": {"name": "r²SCAN on a slab, with HSE06 for the band edges that are marked so", "program": "dft", "known_error": "In our tests on ten faces, ionisation energies were on average 0.4 eV off in HSE06 and 0.8 in r²SCAN, and up to 1.1 and 1.7 too low (MgO), and seven faces' affinities 0.3 and 0.4 eV off on average, and up to 0.9 and 1.2; the surface energy is untested."}, "notes": ["The band edges are the crystal's own, and leave out the face's states in the gap.", "The cut isn't flat, but goes round some atoms.", "The slab is bare and stoichiometric. A learned potential (PET-OMat) chose its cut and starting positions, from which r²SCAN relaxed it, with its middle held. A reconstruction may have been missed.", "The values leave out spin–orbit coupling.", "The remaining notes are on the crystal's structure and ground state.", "The gap in r²SCAN is typically 20 to 30% too narrow, by our tests."], "structure": {"cell": {"a": 11.996, "b": 9.142, "c": 8.309}, "sites": [["K", "8d", 0.1856, 0.0189, 0.1411], ["Sn", "4c", 0.012, 0.25, 0.4923], ["O", "4c", 0.0434, 0.25, 0.0568], ["H", "4c", 0.0482, 0.25, 0.9405], ["H", "4c", 0.4639, 0.25, 0.4201], ["Cl", "4c", 0.27, 0.25, 0.4088], ["Cl", "4c", 0.3068, 0.25, 0.9024], ["Cl", "8d", 0.0564, 0.0544, 0.7062]], "relaxed_in": "r²SCAN", "starting_structure": "a measured one from the Crystallography Open Database", "slab": {"atoms": 120, "thickness_A": 24.9, "surface_cell": {"a": 9.14, "b": 12.0, "gamma": 90.0}}}, "values": {"surface_energy_J_per_m2": 0.21, "ionisation_energy_eV": 6.23, "electron_affinity_eV": 2.08, "ionisation_energy_hse06_eV": 6.59, "electron_affinity_hse06_eV": 1.89, "gap_at_face_eV": 3.47, "filled_surface_states_above_valence_top_eV": 0.46, "empty_surface_states_below_conduction_bottom_eV": 0.22, "tensile_surface_stress_averaged_over_directions_N_per_m": 0.0, "outer_atoms_move_out_from_slab_middle_A": {"Cl": -0.21}}, "ground_state": {"method": "r²SCAN", "program": "dft", "energy_above_hull_meV_per_atom": 0, "magnetic_order": "none"}, "notes_on_the_results": {"notes": ["The cut breaks 7.3 K–Cl (3.23 to 3.24 Å) bonds per nm², besides 1.8 H–Cl (2.33 Å) contacts, for the two new faces together.", "Another cut of this face gives 0.23 J/m²."]}, "run_times": {"this_property": ["The learned potential PET-OMat, first guess at the structure, which DFT may not use (40 atoms): 11 s on 4 vCPUs (Intel Xeon).", "The learned potential PET-OMat, screening and relaxations of candidate slabs, 4 runs: from 2.9 min (at most 128 atoms, 1 face) to 17 min (at most 128 atoms, 13 faces) on 16 vCPUs, summing to 31 min.", "r²SCAN relaxation in a fixed cell, 9 runs (4 k-points, cell with vacuum): from 31 s (40 atoms, 7 steps) to 1.7 min (120 atoms, 7 steps) on 16 vCPUs (AMD EPYC), summing to 11 min.", "r²SCAN single point, 14 runs: from 11 s (40 atoms, 3×3×3 k-mesh) to 72 s (120 atoms, 6 k-points, cell with vacuum) on 16 vCPUs, summing to 7.4 min.", "r²SCAN single point, 3 runs (40 atoms): from 29 s (18 k-points) to 35 s (4 k-points, cell with vacuum) on 4 vCPUs (AMD EPYC), summing to 95 s.", "r²SCAN single point with band energies, 4 runs (cell with vacuum): from 59 s (80 atoms, 9 k-points, bands at 14 k-points) to 2.5 min (120 atoms, 6 k-points, bands at 12 k-points) on 16 vCPUs (AMD EPYC), summing to 7.3 min.", "r²SCAN single point with band energies (40 atoms, 8 k-points, bands at 1 k-point): 21 s on 4 vCPUs (AMD EPYC).", "HSE06 single point with band energies (40 atoms, 8 k-points, bands at 4 k-points): 34 s on 32 vCPUs (AMD EPYC).", "HSE06 single point, 4 runs (cell with vacuum): from 56 s (40 atoms, 4 k-points) to 3.0 min (80 atoms, 4 k-points) on 16 vCPUs (AMD EPYC), summing to 8.0 min.", "Together these used 18 vCPU-hours.", "These runs were for 5 cuts of its faces together."]}}